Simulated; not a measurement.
{"formula": "RaSrCuO3", "space_group": "C2/m", "property": "magnetic ordering temperature, exchange couplings and magnons", "method": {"name": "r²SCAN linear response, with a classical Monte Carlo", "program": "The DFT code and UppASD 6.0.2", "known_error": "On insulators it came within a fifth of the measured ordering temperature for 10 of 16 in our first test, but within a quarter for only 3 of 11 in a second, where it gave 0.5 to 5 times the measured one."}, "notes": ["The spins are turned slightly, with all the electrons free to relax, and the energy is mapped on E = −Σ J e·e over pairs of unit vectors, so a positive J favours parallel spins.", "The response is on a k-mesh of 48 points, with 252 empty bands and a smearing of 0.05 eV.", "The response leaves out the U with which the crystal was relaxed.", "The Curie–Weiss temperature is much rougher than an ordering temperature, and can have the wrong sign where couplings compete.", "A coupling's neighbours are the number of such pairs that an atom of its first site has, on average.", "With the same couplings, quantum spins S would have mean-field and Curie–Weiss temperatures (S + 1)/S times as large as these classical ones.", "On Cu, r²SCAN's magnons are probably too high, as Sr₂CuO₂Cl₂'s are by over half.", "The values leave out spin–orbit coupling.", "The remaining notes are on the crystal's structure and ground state.", "Nearly all the compounds of Ra from which the hull is built are copies of like elements' compounds, so a missing competing phase is likelier than usual.", "In our tests on ten oxides and oxychlorides of divalent Cu, the gap in r²SCAN with a U missed measured ones by 0.4 eV on average, and was from 1.0 too narrow to 0.4 too wide.", "r²SCAN+U can choose the wrong magnetic order, or give one to a crystal that really has none."], "caution": "Some of these results are doubtful; see the notes after them.", "values": {"neel_temperature_K": null, "mean_field_temperature_K": 439, "curie_weiss_temperature_K": -317, "model_keeps_the_order": true, "magnon_bandwidth_meV": 493, "fastest_magnon_speed_km_per_s": 300, "mean_spins_with_what_they_induce_μB": {"Cu": 0.53}, "chief_couplings": [{"pair": "Cu–Cu", "distance_Å": 3.35, "neighbours": 1, "spins": "opposed", "J_meV": -0.46}, {"pair": "Cu–Cu", "distance_Å": 4.03, "neighbours": 2, "spins": "opposed", "J_meV": -48.2}, {"pair": "Cu–Cu", "distance_Å": 4.16, "neighbours": 1, "spins": "opposed", "J_meV": -0.29}, {"pair": "Cu–Cu", "distance_Å": 7.05, "neighbours": 4, "spins": "half opposed", "J_meV": 0.01}, {"pair": "Cu–Cu", "distance_Å": 8.06, "neighbours": 2, "spins": "parallel", "J_meV": 8.4}]}, "structure": {"cell": {"a": 13.507, "b": 4.032, "c": 7.502, "beta": 105.73}, "sites": [["Ra", "4i", 0.1449, 0, 0.0767], ["Sr", "4i", 0.1464, 0, 0.5692], ["Cu", "4i", 0.5012, 0, 0.2776], ["O", "4i", -0.0005, 0, 0.7232], ["O", "4i", 0.3516, 0, 0.1986], ["O", "4i", 0.3475, 0, 0.6559]], "relaxed_in": "r²SCAN+U (U = 3 eV on Cu)", "starting_structure": "a guess, made by putting other elements into another crystal's structure, with its cell estimated from like compounds, by learned potentials and a fit to DFT's volumes"}, "ground_state": {"method": "r²SCAN+U", "program": "dft", "energy_above_hull_meV_per_atom": 15, "magnetic_order": "antiferromagnetic"}, "notes_on_the_results": {"notes": ["In this calculation it is an insulator.", "All of one atom's couplings add up to: Cu +113 meV. In such a sum each counts as positive where it favours this order. The model fades them out between 7 and 14 Å, and each sum is of the faded ones, though the chief couplings are given whole. In the model, parallel spins lie 98 meV per spin above this order, with the structure held.", "This order isn't quite stable in the model, but cooling it in UppASD finds nothing that is lower by a thousandth of its energy.", "In a classical Monte Carlo (UppASD) it orders at 48 K, against 439 K in mean field. Its couplings of over a twentieth of the strongest join the spins only into chains. The Monte Carlo's figure then rests on what little holds the order together, and on the shape of the sample that was simulated, so it isn't given as a value. Whether and where the real crystal orders would also depend on quantum fluctuations and on the anisotropy, which is left out.", "The magnons are from linear spin-wave theory without anisotropy. The long waves' speed in the slowest direction couldn't be settled."]}, "run_times": {"this_property": ["r²SCAN single point (24 atoms, 45 k-points, spin-polarised, light settings): 45 s on 16 vCPUs (Intel Xeon).", "r²SCAN single point with exchange couplings (24 atoms, 48 k-points, spin-polarised): 18 min on 16 vCPUs (Intel Xeon).", "UppASD, classical Heisenberg Monte Carlo temperature scan with the model's ground state and spin waves (4 spins and 224 couplings per cell, supercells of some thousands of spins): 24 s on 16 vCPUs (AMD EPYC).", "Together these used 5.0 vCPU-hours."]}}